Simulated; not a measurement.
{"series": "Loss of SiH3 from Sn(SiH3)Z3 as a radical, in the gas", "what_changes": "the ligand Z, which stays", "about": "These values are gathered from the members' own records, and the series may have further members that aren't given here. A pair of members is compared in the methods that have both. The methods disagree on it if two put it in opposite orders, each by more than any stated margin, and it's otherwise too close to tell if one is within that margin. Signs are counted likewise. A percentage is null where the mean size is within the margin. Agreement between methods doesn't show that they're right.", "quantities": [{"quantity": "the reaction's enthalpy at 298 K, in kJ/mol", "methods_and_checks": ["Single points, in Gaussian bases, on PBE0-D3(BJ) structures, with shared vibrational and spin–orbit terms. CCSD(T) is in a triple-zeta basis, with MP2's correction to quadruple zeta. A member may never have been made. The check that follows covers only the members that are marked as within it. On 36 measured main-group bond enthalpies (nearly all to H, halogens or alkyls, and none of them to Ga or In), ωB97M-V is off by a mean of 10 kJ/mol (3.1%), and passes the marks that were set beforehand."], "members": [{"member": "SnH3(SiH3) (Z = H)", "note": "It's within the check.", "ωB97M-V": 279.2, "PBE0-D3(BJ)": 272.7, "r²SCAN-D4": 259.2, "ωB97M(2)": 281.5, "CCSD(T)": 277.7}, {"member": "SnMe3(SiH3) (Z = Me)", "note": "It's within the check.", "ωB97M-V": 281.2, "PBE0-D3(BJ)": 274.2, "r²SCAN-D4": 259.5, "ωB97M(2)": 283.6, "CCSD(T)": 280.7}, {"member": "Sn(SiH3)4 (Z = SiH3, silyl)", "note": "It's within the check.", "ωB97M-V": 267.9, "PBE0-D3(BJ)": 261.4, "r²SCAN-D4": 246.6, "ωB97M(2)": 271.2, "CCSD(T)": 265.9}, {"member": "Sn(SiH3)Cl3 (Z = Cl)", "note": "It's within the check.", "ωB97M-V": 270.5, "PBE0-D3(BJ)": 259.9, "r²SCAN-D4": 244.7, "ωB97M(2)": 274.9, "CCSD(T)": 271.1}], "agreement": {"margin": 4.0, "all methods": {"on_each_member's_sign": {"agree": 4, "disagree": 0}, "on_each_pair's_order": {"agree": 4, "disagree": 0, "too_close_to_tell": 2}}, "PBE0-D3(BJ) against ωB97M-V": {"on_each_member's_sign": {"agree": 4, "disagree": 0}, "on_each_pair's_order": {"agree": 4, "disagree": 0, "too_close_to_tell": 2}, "mean_difference": -7.65, "mean_absolute_difference_as_percent_of_the_mean_size": 2.8, "mean_absolute_difference_in_changes_between_members_as_percent_of_their_mean_size": 26.3}, "r²SCAN-D4 against ωB97M-V": {"on_each_member's_sign": {"agree": 4, "disagree": 0}, "on_each_pair's_order": {"agree": 4, "disagree": 0, "too_close_to_tell": 2}, "mean_difference": -22.2, "mean_absolute_difference_as_percent_of_the_mean_size": 8.1, "mean_absolute_difference_in_changes_between_members_as_percent_of_their_mean_size": 36.6}, "ωB97M(2) against ωB97M-V": {"on_each_member's_sign": {"agree": 4, "disagree": 0}, "on_each_pair's_order": {"agree": 4, "disagree": 0, "too_close_to_tell": 2}, "mean_difference": 3.1, "mean_absolute_difference_as_percent_of_the_mean_size": 1.1, "mean_absolute_difference_in_changes_between_members_as_percent_of_their_mean_size": 14.8}, "CCSD(T) against ωB97M-V": {"on_each_member's_sign": {"agree": 4, "disagree": 0}, "on_each_pair's_order": {"agree": 4, "disagree": 0, "too_close_to_tell": 2}, "mean_difference": -0.85, "mean_absolute_difference_as_percent_of_the_mean_size": 0.4, "mean_absolute_difference_in_changes_between_members_as_percent_of_their_mean_size": 18.1}}}, {"quantity": "the length of the bond that breaks, in Å", "methods_and_checks": ["Relaxed in PBE0-D3(BJ), in the DFT code. On 33 measured gas-phase bond lengths, PBE0-D3(BJ) is off by a mean of 0.009 Å (0.5%), and passes the marks that were set beforehand."], "members": [{"member": "SnH3(SiH3) (Z = H)", "PBE0-D3(BJ)": 2.561}, {"member": "SnMe3(SiH3) (Z = Me)", "PBE0-D3(BJ)": 2.573}, {"member": "Sn(SiH3)4 (Z = SiH3, silyl)", "PBE0-D3(BJ)": 2.565}, {"member": "Sn(SiH3)Cl3 (Z = Cl)", "PBE0-D3(BJ)": 2.567}]}]}